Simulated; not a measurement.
{"material": "WSSe (Se–W–S from the bottom) on WSSe (S–W–Se from the bottom), parallel, at +4% biaxial strain", "series": ["WSSe (Se–W–S from the bottom) on WSSe (S–W–Se from the bottom), parallel: the biaxial strain changes"], "method": "Plane-wave PAW DFT in VASP, with static nuclei and a dipole correction, for a free-standing stack. It's relaxed in r²SCAN+rVV10 at 380 eV and 12×12 k-points, and again in each of rev-vdW-DF2, optB86b-vdW and LDA, on that method's own lattice. The lattice is the lone layer's, with the stated strain (positive is tensile). HSE06-D3(BJ) gives single points on the r²SCAN+rVV10 structures, at 350 eV and 9×9 k-points. Levels are generalised Kohn–Sham ones, on the mesh and the lines of symmetry, or for HSE06 on its mesh and at the main method's edges and valleys. Spin–orbit coupling is left out unless it's named, and starts with spin were tried in r²SCAN+rVV10. Each layer's type of structure is assumed, and it may never have been made in that form. The whole upper layer is shifted along the cell's long diagonal, and at each shift only its mean place in the plane is held. Each stacking keeps its symmetry, which in the hollows is threefold. Barriers and stresses are read from a Fourier series through those energies and slopes. Real bilayers switch by moving their walls, so the barrier gives no coercive field. The FFT grids are set by hand, so that compared runs share them, and VASP warns wherever one is under its accurate size.", "definitions": "In the eclipsed stacking the facing anions lie over each other, and the hollow ones are a third and two thirds of the cell's long diagonal from it. A stacking's letters are its planes' sites from the bottom, with capitals for the anions and a space between layers. Two layers are parallel if the sites run the same way from the first plane of each to its second. The binding energy is against the layers alone on the same lattice, per area of one interface, and a spacing is between the facing planes of atoms. The potential's step is the electrostatic potential in the vacuum above less that below, and so is positive where the dipole points up. An electron's vacuum level is that much higher below than above. The polarisation is the dipole per area, which is ε₀ times the step. The moved electrons are those that cross the middle of a gap as the layers are put together.", "known_errors": ["Against measurements, r²SCAN+rVV10's mean absolute error, as a share of their mean, is 16% for the steps of BN's and four dichalcogenides' parallel stacks of 2 to 6 layers (chiefly Wang et al., arXiv:2108.07659, and Cao et al., arXiv:2407.20303; 14 values, mostly too low; 18% in changes between like cases, with 13 of 16 the right way; mark met); 2.8% for a BN bilayer's steps up to 1.7 GPa (arXiv:2609.30491; 5 values, mostly too high; 13% in changes between like cases, with 10 of 10 the right way; mark met); 6% for the splittings at K between the layers of WSe₂ (2 values; 36% in changes between like cases, with 1 of 1 the right way; mark met); 7% for bilayers' shear modes (10 values, mostly too low; 29% in changes between like cases, with 4 of 4 the right way; mark met); 6% for their breathing modes (7 values, mostly too low; 48% in changes between like cases, with 5 of 5 the right way; mark met); 51% for a shear wall's width in WS₂ (Weston et al., arXiv:1911.12664, who don't define it; 1 value, too high; mark missed); 0.3% for hexagonal layers' lattice constants, against their bulk crystals' (11 values, mostly too high; 2.2% in changes between like cases, with 53 of 53 the right way; mark met); 1.6% for the distances between layers' middles, against their bulk crystals' (13 values, mostly too high; 3.4% in changes between like cases, with 67 of 67 the right way; mark met). The marks are our own, and were set beforehand.", "Barriers and binding energies weren't checked against measurements. In an early sample of these bilayers, the bridge's energy differs from the RPA's by 6% (40 cases, and 30% at worst) in r²SCAN+rVV10, and by 77% (40 cases, mostly above, and 124% at worst) in HSE06-D3(BJ). Neither the RPA nor HSE06-D3(BJ) has its own spacings, on which that energy depends steeply.", "The LDA has no long-range dispersion. Its binding energies in an early sample of bilayers differ from r²SCAN+rVV10's by 34% (144 cases, mostly below, and 50% at worst).", "In an early sample, Quantum ESPRESSO differs from VASP by 7% (47 cases, mostly below, and at worst −9.9 against +1.9 mV) in the step, and 11% (56 cases, mostly below, and 18% at worst) in the bridge's energy. Each such percentage is the sum of the differences' sizes over the sum of the values'. A later case can differ by more than the sample's worst.", "A Janus layer's own step differs between the codes through Quantum ESPRESSO's potentials, which were made for PBE. In one MoSSe layer its step is 11% under VASP's with PseudoDojo's and 5% over with SG15's, while harder potentials move VASP's by under 2%.", "Band edges and gaps weren't checked against measurements. These methods' gaps, HSE06's included, are usually under a free layer's quasiparticle gap."], "layers_from_the_bottom": [{"layer": "WSSe (S–W–Se from the bottom)", "structure": "trigonal prismatic (H)", "r²SCAN+rVV10": {"own_lattice_constant_A": 3.237, "strain_percent": 4.0, "size_of_its_own_step_V": 0.675}}, {"layer": "WSSe (Se–W–S from the bottom)", "structure": "trigonal prismatic (H)", "r²SCAN+rVV10": {"own_lattice_constant_A": 3.237, "strain_percent": 4.0, "size_of_its_own_step_V": 0.675}}], "symmetry": "The two hollow stackings are each other's mirror images, with the same energy and opposite dipoles. So only the first is listed, and the bridge and the eclipsed stacking have no vertical dipole.", "lattice_constant_A": {"r²SCAN+rVV10": 3.366, "rev-vdW-DF2": 3.363, "optB86b-vdW": 3.361, "LDA": 3.319}, "binding_energy_in_the_lower_hollow_meV_per_A2": {"r²SCAN+rVV10": 20.2, "LDA": 12.55}, "stackings": {"first hollow": {"sites": "AbA BcB", "spacing_A": {"r²SCAN+rVV10": 3.277, "rev-vdW-DF2": 3.171, "optB86b-vdW": 3.183, "LDA": 3.053}, "potential's_step_mV": {"r²SCAN+rVV10": -48.9, "rev-vdW-DF2": -55.6, "optB86b-vdW": -53.1, "LDA": -70.1, "HSE06-D3(BJ)": -46.0}, "upward_force_left_on_the_upper_layer_eV_per_A_per_cell": {"HSE06-D3(BJ)": -0.153}, "electrons_moved_up_1e12_per_cm2": {"r²SCAN+rVV10": [1.49]}, "rise_of_the_mean_potential_at_the_atoms_between_the_layers_mV": {"r²SCAN+rVV10": -48.1, "rev-vdW-DF2": -54.5, "rev-vdW-DF2 with spin–orbit coupling": -53.6, "optB86b-vdW": -52.0, "LDA": -68.9, "HSE06": -45.5}, "shear_mode_of_rigid_layers_per_cm": {"r²SCAN+rVV10": 15.0, "optB86b-vdW": 16.0, "LDA": 18.1}, "breathing_mode_of_rigid_layers_per_cm": {"r²SCAN+rVV10": 26.1, "rev-vdW-DF2": 27.3, "optB86b-vdW": 26.9, "LDA": 27.9}, "gap_eV": {"r²SCAN+rVV10": 0.759, "rev-vdW-DF2": 0.757, "rev-vdW-DF2 with spin–orbit coupling": 0.701, "optB86b-vdW": 0.774, "LDA": 0.753, "HSE06": 1.086}, "valence_and_conduction_edges_against_the_vacuum_above_eV": {"r²SCAN+rVV10": [-5.624, -4.865], "rev-vdW-DF2": [-5.67, -4.913], "rev-vdW-DF2 with spin–orbit coupling": [-5.65, -4.948], "optB86b-vdW": [-5.631, -4.857], "LDA": [-5.639, -4.887], "HSE06": [-5.83, -4.744]}, "their_places": {"r²SCAN+rVV10": ["Γ, with 42% and 58% on the layers from the bottom", "K, with 100% and 0% on the layers from the bottom"], "rev-vdW-DF2 with spin–orbit coupling": ["Γ, with 42% and 58% on the layers from the bottom", "K, with 100% and 0% on the layers from the bottom"], "HSE06": ["Γ, with 43% and 57% on the layers from the bottom", "K, with 100% and 0% on the layers from the bottom"]}, "splitting_of_the_top_two_filled_levels_at_K_meV": {"r²SCAN+rVV10": 57.0, "rev-vdW-DF2": 67.0, "rev-vdW-DF2 with spin–orbit coupling": 68.0, "optB86b-vdW": 64.0, "LDA": 88.0, "HSE06": 54.0}}, "bridge": {"sites": "midway between the hollows", "energy_over_the_first_hollow_meV_per_cell": {"r²SCAN+rVV10": 15.27, "LDA": 19.83, "HSE06-D3(BJ)": 28.18}, "spacing_A": {"r²SCAN+rVV10": 3.381, "LDA": 3.2}, "upward_force_left_on_the_upper_layer_eV_per_A_per_cell": {"HSE06-D3(BJ)": -0.142}}, "eclipsed": {"sites": "AbA AbA", "energy_over_the_first_hollow_meV_per_cell": {"r²SCAN+rVV10": 71.92, "LDA": 73.04, "HSE06-D3(BJ)": 139.82}, "spacing_A": {"r²SCAN+rVV10": 3.906, "rev-vdW-DF2": 3.809, "optB86b-vdW": 3.812, "LDA": 3.819}, "upward_force_left_on_the_upper_layer_eV_per_A_per_cell": {"HSE06-D3(BJ)": -0.117}}}, "sliding_between_the_hollows": {"change_in_the_step_from_the_first_to_the_second_mV": {"r²SCAN+rVV10": 97.7, "rev-vdW-DF2": 111.1, "optB86b-vdW": 106.1, "LDA": 140.2, "HSE06-D3(BJ)": 92.0}, "half_the_change_in_polarisation_pC_per_m": {"r²SCAN+rVV10": 0.433, "rev-vdW-DF2": 0.492, "optB86b-vdW": 0.47, "LDA": 0.621, "HSE06-D3(BJ)": 0.407}, "methods_agree_on_that_change's_sign": "yes", "barrier_from_the_lower_hollow_meV_per_cell": {"r²SCAN+rVV10": 15.27, "LDA": 19.83}, "barrier_from_the_lower_hollow_meV_per_A2": {"r²SCAN+rVV10": 1.556, "LDA": 2.079}, "largest_shear_stress_out_of_the_lower_hollow_MPa": {"r²SCAN+rVV10": 404.0, "LDA": 555.0}}, "lone_wall_between_opposite_domains": {"model": "These are worked out from each method's sliding curve and the layer's stiffness, by the continuum Frenkel–Kontorova model of two flat sheets that share the strain, and not from a cell with a wall in it. A shear wall runs along the slip, and a tensile one across it. The width is the slip over its steepest gradient.", "layer's_C11_and_C12_N_per_m": {"r²SCAN+rVV10": [109.2, 23.8], "rev-vdW-DF2": [101.8, 20.6], "optB86b-vdW": [102.6, 20.8], "LDA": [108.0, 21.8]}, "shear_wall's_energy_eV_per_nm": {"r²SCAN+rVV10": 0.834, "optB86b-vdW": 0.859, "LDA": 0.967}, "shear_wall's_width_nm": {"r²SCAN+rVV10": 4.02, "optB86b-vdW": 3.74, "LDA": 3.45}, "tensile_wall's_energy_eV_per_nm": {"r²SCAN+rVV10": 1.334, "optB86b-vdW": 1.361, "LDA": 1.531}, "tensile_wall's_width_nm": {"r²SCAN+rVV10": 6.43, "optB86b-vdW": 5.93, "LDA": 5.46}}, "r²SCAN+rVV10_along_the_long_diagonal": {"shift_from_the_eclipsed_stacking_A": [0.0, 0.972, 1.943, 2.429, 2.915], "energy_meV_per_cell": [71.92, 45.47, 0.0, 8.66, 15.27], "spacing_A": [3.906, 3.633, 3.277, 3.331, 3.381], "potential's_step_mV": [0.0, -7.9, -48.9, -31.6, 0.0]}, "r²SCAN+rVV10_structure_in_the_first_hollow": {"cell_A": [[2.9152, -1.6831, 0.0], [2.9152, 1.6831, 0.0], [0.0, 0.0, 24.0]], "fractional_positions": {"S": "0.0000 0.0000 0.3006; 0.3333 0.3333 0.6994", "W": "0.3333 0.3333 0.3627; 0.6667 0.6667 0.6373", "Se": "0.0000 0.0000 0.4317; 0.3333 0.3333 0.5683"}}, "run_times": ["r²SCAN+rVV10 relaxation in VASP, 8 runs (3 to 6 atoms): 95 to 404 s each on 8 vCPUs (AMD EPYC).", "r²SCAN+rVV10 relaxation in VASP, 4 runs (6 atoms): 168 to 227 s each on 16 vCPUs (AMD EPYC).", "r²SCAN+rVV10 single point and bands in VASP (6 atoms): 195 s on 16 vCPUs (AMD EPYC).", "r²SCAN+rVV10 single points in VASP (6 atoms): 658 s on 8 vCPUs (AMD EPYC).", "rev-vdW-DF2 relaxation in VASP, 10 runs (3 to 6 atoms): 35 to 242 s each on 8 vCPUs (AMD EPYC, Intel Xeon).", "rev-vdW-DF2 single point and bands in VASP (6 atoms): 80 s on 8 vCPUs (Intel Xeon).", "rev-vdW-DF2 single point and bands with spin–orbit coupling in VASP (6 atoms): 231 s on 16 vCPUs (AMD EPYC).", "rev-vdW-DF2 single points in VASP (6 atoms): 213 s on 8 vCPUs (AMD EPYC).", "optB86b-vdW relaxation in VASP, 10 runs (3 to 6 atoms): 40 to 415 s each on 8 vCPUs (AMD EPYC, Intel Xeon).", "optB86b-vdW single point and bands in VASP (6 atoms): 145 s on 8 vCPUs (AMD EPYC).", "optB86b-vdW single points in VASP (6 atoms): 200 s on 8 vCPUs (Intel Xeon).", "LDA relaxation in VASP, 10 runs (3 to 6 atoms): 14 to 170 s each on 8 vCPUs (AMD EPYC, Intel Xeon).", "LDA single point and bands in VASP (6 atoms): 78 s on 8 vCPUs (AMD EPYC).", "LDA single points in VASP (6 atoms): 221 s on 8 vCPUs (AMD EPYC).", "HSE06-D3(BJ) single point in VASP, 3 runs (6 atoms): 536 to 1,424 s each on 32 vCPUs (AMD EPYC, Intel Xeon).", "r²SCAN+rVV10 single points with spin in VASP (6 atoms): 356 s on 8 vCPUs (Intel Xeon).", "r²SCAN+rVV10 single points of the layers, together and alone, in VASP (6 atoms): 285 s on 8 vCPUs (AMD EPYC)."]}